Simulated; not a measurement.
{"formula": "ZnGaAlSe4", "space_group": "I-4", "property": "band gap", "method": {"name": "HSE06, without phonons or spin–orbit coupling, but for the values that name the coupling", "program": "dft", "known_error": "In our tests on 150 semiconductors to which it gave 1 to 4 eV, HSE06 missed the measured gap by 0.3 eV on average, and was up to about 1 eV too narrow in ionic ones."}, "notes": ["The change that spin–orbit coupling makes to the gap is from HSE06 made self-consistent with it.", "In our tests on 16 gaps under 4 eV, HSE06 with the coupling was 0.2 eV narrower than measured on average, and it can be 1 eV narrower in an ionic crystal."], "structure": {"cell": {"a": 5.573, "c": 10.901}, "sites": [["Zn", "2a", 0, 0, 0], ["Ga", "2b", 0, 0, 0.5], ["Al", "2c", 0, 0.5, 0.25], ["Se", "8g", 0.2385, 0.2542, 0.6327]], "relaxed_in": "r²SCAN", "starting_structure": "a calculated one, made by putting other elements into a structure from the Materials Project or the Crystallography Open Database and relaxing it with the learned potential PET-OMat"}, "values": {"band_gap_eV": 2.75, "gap_type": "direct", "valence_top_at": "Γ", "conduction_bottom_at": "Γ", "least_direct_gap_eV": 2.75, "band_gap_with_spin_orbit_eV": 2.6, "least_direct_gap_with_spin_orbit_eV": 2.6}, "ground_state": {"method": "r²SCAN", "program": "dft", "energy_above_hull_meV_per_atom": 2, "band_gap_eV": 2.26, "magnetic_order": "none"}, "run_times": {"this_property": ["HSE06 single point with band energies (7 atoms, 4×4×4 k-mesh, bands at 2 k-points): 19 s on 16 vCPUs (AMD EPYC).", "r²SCAN+SOC single point with band energies (7 atoms, 32 k-points, with a search for the band edges over many further k-points): 34 s on 4 vCPUs (Intel Xeon 6975P-C).", "HSE06+SOC single point (7 atoms, 4×4×4 k-mesh): 1.7 min on 16 vCPUs (AMD EPYC).", "Together these used 34 vCPU-minutes."]}}